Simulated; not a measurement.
{"formula": "Ag2CdZn3Ga2S8", "space_group": "P1", "property": "phonon spectrum", "method": {"name": "harmonic phonons by finite displacements in r²SCAN", "program": "The DFT code for the forces and phonopy 4.13 for the dynamical matrices, with our own scripts for the force constants, their interpolation and the sums", "known_error": "In our tests of r²SCAN on insulators without moments, the highest optical frequency at Γ, without any longitudinal shift, was typically 1.3% from the measured one (91 crystals) and the entropy at 298 K 1.2% (62), with nine in ten within about 6 and 4%, but one soft polar mode was 30% too low. Those tests had phonopy's usual interpolation, and not this one, which hasn't been tested against measurement. It's least sure for the softest sound waves, which it can make too stiff or too soft, and so for the displacements, above all in layers, chains or molecules."}, "notes": ["The force constants are from frozen waves at 8 distinct wavevectors, on a superlattice that is at least 12 Å across.", "The LO–TO splitting is from Born charges and ε∞ found by perturbation theory with r²SCAN.", "The optical frequencies at Γ are without the shift of the longitudinal modes.", "The sums over the modes are given whether or not the crystal survives to each temperature, and leave out anharmonicity and thermal expansion.", "An instability between the calculated wavevectors could be missed, as could a weak one to a uniform strain.", "The Debye temperature is that of a Debye spectrum with the same mean frequency, and can lie far from the usual one, which rests on the sound waves.", "Wavevectors q are in the reciprocal axes of the conventional cell.", "The remaining notes are on the crystal's structure and ground state.", "r²SCAN puts Cu's and Ag's filled d levels too high, so such a compound's gap is typically 0.6 to 1.1 eV too narrow, and can close."], "values": {"has_imaginary_modes": false, "highest_frequency_cm-1": 381, "optical_frequencies_at_gamma_cm-1": [42, 48, 49, 60, 62, 64, 67, 76, 82, 87, 96, 99, 110, 112, 136, 141, 153, 166, 171, 176, 179, 229, 232, 234, 244, 251, 255, 256, 265, 267, 282, 286, 291, 295, 305, 305, 326, 337, 342, 348, 349, 353, 358, 360, 362], "highest_longitudinal_frequency_at_gamma_cm-1": 381, "frequencies_at_zone_boundary_cm-1": {"q = (0, 1/2, 0)": [40, 42, 43, 46, 49, 52, 56, 60, 63, 67, 80, 83, 92, 96, 105, 108, 116, 119, 145, 158, 162, 168, 171, 176, 231, 237, 238, 242, 249, 251, 259, 268, 273, 283, 286, 294, 301, 307, 311, 320, 338, 342, 349, 350, 354, 358, 366, 374], "q = (1/2, 0, 0)": [40, 41, 42, 44, 48, 52, 54, 59, 62, 69, 74, 78, 93, 95, 98, 101, 123, 127, 152, 155, 165, 171, 180, 184, 230, 234, 243, 245, 248, 250, 264, 268, 271, 279, 286, 294, 306, 307, 309, 322, 335, 347, 350, 352, 354, 358, 361, 369], "q = (0, 0, 1/2)": [40, 42, 43, 44, 53, 56, 62, 64, 74, 79, 83, 90, 94, 100, 102, 103, 107, 112, 148, 152, 163, 166, 173, 175, 229, 234, 240, 243, 248, 249, 259, 264, 279, 283, 288, 292, 304, 309, 321, 327, 338, 341, 345, 348, 357, 360, 368, 372], "q = (1/2, 1/2, 0)": [44, 46, 48, 51, 53, 55, 57, 63, 65, 73, 83, 86, 87, 89, 90, 92, 141, 143, 146, 148, 161, 165, 176, 182, 230, 236, 244, 247, 248, 252, 265, 271, 274, 280, 290, 296, 301, 306, 310, 316, 334, 343, 348, 352, 355, 361, 364, 368], "q = (1/2, 0, 1/2)": [45, 47, 49, 50, 52, 56, 60, 65, 72, 76, 79, 85, 94, 98, 101, 104, 127, 130, 143, 148, 163, 166, 178, 181, 228, 237, 239, 243, 251, 254, 258, 263, 274, 281, 291, 299, 307, 311, 315, 317, 336, 345, 348, 349, 357, 361, 363, 367], "q = (1/2, 1/2, 1/2)": [46, 50, 51, 52, 56, 57, 63, 67, 72, 83, 87, 87, 88, 90, 91, 94, 141, 144, 154, 155, 161, 163, 170, 172, 227, 235, 236, 241, 255, 259, 261, 265, 276, 283, 293, 298, 304, 309, 310, 316, 334, 342, 351, 352, 358, 360, 362, 368], "q = (0, 1/2, 1/2)": [46, 48, 51, 52, 53, 57, 58, 64, 67, 77, 82, 85, 97, 98, 105, 108, 125, 127, 142, 143, 161, 165, 169, 173, 227, 233, 243, 245, 249, 253, 256, 259, 281, 283, 291, 296, 304, 306, 313, 317, 337, 342, 350, 352, 355, 359, 368, 371]}, "dispersion_cm-1": {"(ζ, 0, 0)": {"ζ = 0": [0, 0, 0, 42, 48, 49, 59, 62, 65, 67, 75, 82, 87, 96, 99, 110, 112, 136, 141, 153, 168, 171, 176, 179, 230, 232, 235, 250, 252, 255, 262, 266, 268, 282, 286, 294, 300, 305, 317, 326, 338, 344, 349, 350, 354, 359, 361, 377], "ζ = 1/4*": [26, 26, 43, 48, 49, 55, 58, 61, 64, 65, 75, 81, 86, 93, 99, 103, 106, 141, 146, 156, 167, 170, 178, 181, 230, 234, 237, 246, 251, 254, 263, 268, 269, 281, 286, 295, 300, 306, 314, 324, 336, 346, 348, 351, 354, 358, 361, 373], "ζ = 1/2": [40, 41, 42, 44, 48, 52, 54, 59, 62, 69, 74, 78, 93, 95, 98, 101, 123, 127, 152, 155, 165, 171, 180, 184, 230, 234, 243, 245, 248, 250, 264, 268, 271, 279, 286, 294, 306, 307, 309, 322, 335, 347, 350, 352, 354, 358, 361, 369]}, "(0, ζ, 0)": {"ζ = 0": [0, 0, 0, 42, 48, 49, 60, 61, 65, 67, 75, 82, 87, 96, 99, 110, 112, 136, 141, 153, 166, 171, 176, 179, 230, 233, 244, 246, 254, 256, 258, 266, 268, 283, 287, 291, 302, 305, 309, 326, 338, 342, 348, 350, 354, 359, 361, 381], "ζ = 1/4*": [27, 27, 43, 48, 52, 52, 58, 62, 65, 66, 76, 82, 87, 93, 96, 107, 109, 138, 144, 156, 162, 169, 176, 177, 231, 234, 240, 247, 251, 253, 259, 268, 270, 284, 286, 293, 300, 306, 310, 323, 338, 342, 349, 350, 354, 358, 363, 378], "ζ = 1/2": [40, 42, 43, 46, 49, 52, 56, 60, 63, 67, 80, 83, 92, 96, 105, 108, 116, 119, 145, 158, 162, 168, 171, 176, 231, 237, 238, 242, 249, 251, 259, 268, 273, 283, 286, 294, 301, 307, 311, 320, 338, 342, 349, 350, 354, 358, 366, 374]}, "(0, 0, ζ)": {"ζ = 0": [0, 0, 0, 42, 48, 49, 60, 62, 65, 67, 76, 82, 87, 96, 100, 110, 112, 136, 141, 156, 167, 171, 176, 179, 229, 232, 234, 244, 251, 255, 258, 265, 269, 283, 290, 295, 301, 305, 319, 327, 337, 342, 348, 351, 357, 360, 362, 371], "ζ = 1/4*": [24, 24, 45, 47, 50, 55, 59, 64, 65, 73, 77, 80, 89, 97, 101, 109, 111, 125, 145, 154, 165, 168, 174, 177, 229, 234, 236, 244, 250, 252, 259, 265, 274, 283, 289, 293, 302, 307, 320, 327, 338, 342, 346, 349, 357, 360, 364, 372], "ζ = 1/2": [40, 42, 43, 44, 53, 56, 62, 64, 74, 79, 83, 90, 94, 100, 102, 103, 107, 112, 148, 152, 163, 166, 173, 175, 229, 234, 240, 243, 248, 249, 259, 264, 279, 283, 288, 292, 304, 309, 321, 327, 338, 341, 345, 348, 357, 360, 368, 372]}}, "density_of_states": {"bin_width_cm-1": 20, "percent_of_modes": [0, 1, 13, 8, 9, 4, 2, 5, 8, 1, 0, 6, 8, 5, 6, 7, 3, 10, 5]}, "mean_frequency_cm-1": 198, "mean_frequency_by_element_cm-1": {"Ag": 73, "Cd": 100, "Zn": 143, "Ga": 184, "S": 266}, "debye_temperature_of_the_mean_frequency_K": 381, "widest_gap_cm-1": 43, "branch_groups": [{"branches": 24, "range_cm-1": [0, 184], "kinetic_energy_percent": {"Zn": 30, "Ag": 24, "Ga": 18, "S": 17, "Cd": 11}}, {"branches": 24, "range_cm-1": [227, 381], "kinetic_energy_percent": {"S": 83}}], "zero_point_energy_meV_per_atom": 36.9, "vibrational_free_energy_meV_per_atom": {"50 K": 36, "100 K": 32, "200 K": 13, "298 K": -16, "600 K": -146, "1000 K": -378}, "vibrational_entropy_J_per_K_mol_atoms": {"50 K": 4.7, "100 K": 11.9, "200 K": 23.9, "298 K": 32.6, "600 K": 49.1, "1000 K": 61.7}, "isochoric_heat_capacity_J_per_K_mol_atoms": {"50 K": 7.3, "100 K": 13.8, "200 K": 20.5, "298 K": 22.7, "600 K": 24.3, "1000 K": 24.7}, "isochoric_specific_heat_at_298_K_J_per_g_K": 0.394, "mean_on_site_force_constant_N_per_m": {"Ag": 50, "Cd": 101, "Zn": 101, "Ga": 184, "S": 148}, "rms_displacement_along_one_axis_at_298_K_Å": {"Ag": 0.15, "Cd": 0.125, "Zn": 0.111, "Ga": 0.097, "S": 0.102}, "rms_displacement_along_one_axis_at_0_K_Å": {"Ag": 0.052, "Cd": 0.046, "Zn": 0.049, "Ga": 0.043, "S": 0.051}, "rms_displacement_by_axis_at_298_K_Å": {"Ag": {"a": 0.141, "b": 0.155, "c": 0.153}, "Cd": {"a": 0.126, "b": 0.127, "c": 0.12}, "Zn": {"a": 0.11, "b": 0.112, "c": 0.111}, "Ga": {"a": 0.096, "b": 0.096, "c": 0.099}, "S": {"a": 0.1, "b": 0.104, "c": 0.101}}}, "structure": {"cell": {"a": 6.421, "b": 6.683, "c": 7.917, "alpha": 90.15, "beta": 90.03, "gamma": 89.86}, "sites": [["Ag", "1a", 0, 0, 0], ["Ag", "1a", 0.4882, 0.3203, 0.515], ["Cd", "1a", 0.9903, 0.4999, 0.2605], ["Zn", "1a", 0.4889, 0.8412, 0.2557], ["Zn", "1a", 0.4868, 0.833, 0.7584], ["Zn", "1a", 0.9888, 0.4995, 0.7581], ["Ga", "1a", 0.4896, 0.3445, 1.0032], ["Ga", "1a", 0.985, 0.9879, 0.5137], ["S", "1a", 0.3424, 0.9647, 0.5087], ["S", "1a", 0.3532, 0.5067, 0.775], ["S", "1a", 0.3851, 0.5047, 0.2431], ["S", "1a", 0.3915, 0.0129, 0.0058], ["S", "1a", 0.8438, 0.3524, 0.9934], ["S", "1a", 0.8523, 0.8547, 0.2726], ["S", "1a", 0.8528, 0.823, 0.7412], ["S", "1a", 0.8839, 0.3138, 0.5241]], "relaxed_in": "r²SCAN", "starting_structure": "a calculated one from the Materials Project"}, "ground_state": {"method": "r²SCAN", "program": "dft", "energy_above_hull_meV_per_atom": 8, "magnetic_order": "none"}, "notes_on_the_results": {"notes": ["For the interpolation, each force constant, apart from the dipoles' part, which is summed by Ewald's method, is shared among its pair's periodic images, with weights that fall as the seventh power of their distance, and the shares are then adjusted to meet Born and Huang's conditions of rotational invariance and zero stress. That leaves the modes at the superlattice's own wavevectors as they were calculated.", "The zone's boundary is listed only where a wave doubles the cell. The softest mode there has 54% of its kinetic energy on Ag, 17% on S, 16% on Cd and 11% on Zn, and moves the atoms mostly along c. Ag moves furthest.", "The dispersion's lines are in the reciprocal axes of the conventional cell, and run from Γ up to the wave that doubles the primitive cell. A point with * is interpolated, which is least sure for the lowest branches, and can make a real mode imaginary, or an imaginary one real. At ζ = 0 the longitudinal modes have their shift for that direction."]}, "run_times": {"this_property": ["r²SCAN single point, 433 runs: from 6 s (16 atoms, 64 k-points) to 37 s (32 atoms, 32 k-points) on 16 vCPUs, summing to 2.5 h.", "r²SCAN DFPT permittivity and Born charges with their ground state (16 atoms, 48 k-points, further k-points of its own for the field's response): 2.2 min on 16 vCPUs (AMD EPYC).", "phonopy, phonon spectrum and thermal properties from given force constants (16 atoms): 5 s on 4 vCPUs (AMD EPYC).", "phonopy, phonon spectrum and thermal properties from given force constants (16 atoms): 42 s on 1 vCPU (Intel Xeon).", "phonopy, phonon density of states from given force constants (16 atoms): 13 s on 1 vCPU (Intel Xeon).", "phonopy, phonon dispersion from given force constants (16 atoms): 1 s on 1 vCPU (Intel Xeon).", "Together these used 41 vCPU-hours."]}}